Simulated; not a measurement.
{"step": "CHOH* → HCO* + H*", "face": "IrAl(110)", "about": "Part of a network of reactions for the thermal atomic layer deposition of IrAl on itself. The slab was cut from the crystal at rev-vdW-DF2's lattice (a = 3.006 Å), and is 6.5 Å thick, with its lowest 50% of atoms held and Al and Ir outermost. In rev-vdW-DF2 it had the lowest surface energy, by only 1 to 3%, of 8 endings of 5 low-index faces that aren't polar, each in its smallest cell, at chemical potentials midway between those of the film's equilibria with its two neighbouring solids. In rev-vdW-DF2's tests of this slab with Cl, CO and an adatom, a finer k-mesh than the energies' moved an energy of adsorption by up to 0.04 eV (2.2%), a wider cell (where the site was the same) by 0.02 eV (1.0%), and more held layers by 0.08 eV (4.1%), where the percentages are of those energies' mean size.", "method": "Plane-wave PAW DFT in our DFT code. rev-vdW-DF2 made the structures and vibrations, from starts that learned potentials proposed, and r²SCAN+rVV10, optB88-vdW and RPBE are single points on those structures. optB88-vdW is close kin to rev-vdW-DF2, so their agreement shows little, and RPBE has no dispersion, so it binds large fragments too weakly. A star marks what is adsorbed. Each fragment is alone in its cell on a clean face, where a film that grows is crowded and rough. Energies are electronic, with no zero-point energy unless they say so. The slab is Al32Ir32, with its lowest 32 atoms held, in a cell of 1.02 nm² by 22.5 Å, with a dipole correction. Its k-mesh is 2×2 shifted for structures and 3×3 for energies, which are extrapolated from a Gaussian smearing of 0.2 eV. Each energy had a search for lower electronic states. rev-vdW-DF2's also tested for a magnet, and the other methods have spin only where it found one. Wavenumbers are with the slab held still, so by the reduced mass the stretch of a bond to one of its atoms is too low, by up to about half where that atom is much the lighter. Reactants and products are each at their lowest found, and apart, from runs that aren't among those timed here. Atoms count as bonded within 1.22 times the sum of their covalent radii plus 0.1 Å, and hollows of different stacking aren't told apart.", "search": "The learned potential PET-MAD began 18 scans and 40 guesses with the bonds half made, and refined the lowest, which it also tried at 24 other places. Another learned potential climbed from 32 copies of the lowest tops. DFT tried 2 of the lowest paths, and a lower one may exist. Moves between sites and conformers are taken to be faster than the step. One calculator jumped between all these structures, which is the likely cause of any warning on its trajectory's energy.", "known_errors": ["Against 15 barriers of small molecules on Ru, Rh, Ir and NiAl, derived from measurements (three are those of functionals that match molecular beams, one of them RPBE), the mean absolute error was 0.41 eV (46% of the mean size) in rev-vdW-DF2, 0.50 (55%) in r²SCAN+rVV10, 0.35 (39%) in optB88-vdW and 0.16 (18%) in RPBE. On average rev-vdW-DF2 put the 7 from the gas 0.56 eV (77%) too low, the 5 splittings on the surface 0.29 eV (31%) too low and the 3 recombinations 0.28 eV (22%) too high. In rev-vdW-DF2, 29 differences between them of over 0.2 eV (0.87 on average) were 58% off, and 86% had the right sign. So rev-vdW-DF2 missed our pass mark (0.2 eV and 25%, with differences under 50% off and 85% right in sign). RPBE met it. Trends between faces are barely tested. No measured case had a halogen, a precursor or a large ligand, or was on Mo or a silicide.", "A random 162 steps were searched again on PET-MAD alone, about three times as hard and from another seed. In rev-vdW-DF2 its top was over 0.1 eV lower (about 14% of a typical barrier) in 24, and that much higher in 11. Only 10 of the lower ones were converged saddles that lead to the products, and those were at most 0.5 eV lower.", "As a test of the program alone, VASP made r²SCAN+rVV10 single points on the same structures for 1099 steps of smaller fragments without spin. Its barriers differed from our DFT code's by a mean 0.004 eV (0.6% of their mean size), and by at most 0.03."], "outcome": "The top is a saddle that was converged on DFT's forces, with a negative curvature along its mode. DFT relaxations from its two sides gave the structures before and after it. Those could stop at 0.05 eV/Å, so either may be a shelf and no true minimum.", "top_above_the_reactants_eV": {"rev-vdW-DF2": 0.38, "r²SCAN+rVV10": 0.46, "optB88-vdW": 0.38, "RPBE": 0.42, "range": "0.08 eV, 20% of their mean size (0.08 eV without RPBE)"}, "reaction_energy_eV": {"rev-vdW-DF2": -0.62, "r²SCAN+rVV10": -0.65, "optB88-vdW": -0.68, "RPBE": -0.52, "range": "0.16 eV, 26% of their mean size (0.06 eV without RPBE)", "signs": "agree"}, "rates": {"about": "By transition-state theory, at kT/h over the highest in free energy of the top and the two sides, with no tunnelling, diffusion or count of equivalent paths. Where two fragments meet, a constant is per site, and is to be multiplied by both coverages. The adsorbate's atoms vibrate harmonically on a rigid slab, with imaginary modes and those under 50 cm⁻¹ raised to that, which understates the entropy of what is loosely bound.", "°C": [200, 300, 400], "forward": {"rev-vdW-DF2_zero_point_change_to_the_top_eV": -0.19, "rev-vdW-DF2_prefactor_over_the_top_at_300_°C_per_s": "6.5e+12", "log10_rate_constant_per_s": {"rev-vdW-DF2": [10.8, 11.2, 11.5], "r²SCAN+rVV10": [9.9, 10.5, 10.9], "optB88-vdW": [10.7, 11.1, 11.5], "RPBE": [10.3, 10.8, 11.2], "range": [0.9, 0.7, 0.6], "range_without_RPBE": [0.9, 0.7, 0.6]}}, "backward": {"rev-vdW-DF2_zero_point_change_to_the_top_eV": -0.06, "rev-vdW-DF2_prefactor_over_the_top_at_300_°C_per_s": "6.1e+12", "log10_rate_constant_per_s": {"rev-vdW-DF2": [2.7, 4.5, 5.7], "r²SCAN+rVV10": [1.5, 3.5, 4.9], "optB88-vdW": [2.1, 4.0, 5.3], "RPBE": [3.4, 5.1, 6.2], "range": [1.9, 1.6, 1.3], "range_without_RPBE": [1.2, 1.0, 0.8]}}}, "in_rev-vdW-DF2": {"apart": {"CHOH*": "C to 1 Ir", "HCO*": "C to 1 Al and 1 Ir; O to 1 Al", "H*": "H to 1 Ir"}, "along_the_path": {"before": {"eV_against_the_top_on_the_structures_mesh": -0.36, "parting_O3–H4_Å": 1.0, "bonded": "C to 1 Ir"}, "top": {"eV_against_the_top_on_the_structures_mesh": 0.0, "parting_O3–H4_Å": 1.4, "bonded": "C to 1 Ir; H to 1 Ir"}, "after": {"eV_against_the_top_on_the_structures_mesh": -0.38, "parting_O3–H4_Å": 2.62, "bonded": "C to 1 Ir; H to 1 Ir"}}, "at_the_top": {"bonds_to_the_slab_Å": {"C1–Ir(s)": [2.01], "H4–Ir(s)": [1.79]}, "own_bonds_Å": {"C1–H2": 1.11, "C1–O3": 1.26}, "bader_charge_e": -0.11, "bader_charges_e": {"C1": 0.65, "H2": 0.06, "O3": -1.05, "H4": 0.23}, "work_function_eV": {"clean": 5.22, "with_it": 5.25}, "d_band_centre_of_the_bonded_atoms_when_clean_eV": -1.69, "largest_move_of_a_slab_atom_Å": 0.18, "wavenumbers_cm-1": "1014i 76 203 222 430 610 664 858 1102 1284 1467 2867", "structure_Å": "C1 0.00 0.00 1.92; H2 0.50 0.71 2.61; O3 -0.64 -0.91 2.51; H4 -1.20 -1.70 1.51; Ir(s) 0.17 0.24 -0.07; Ir(s) -1.56 -2.21 -0.17"}}, "run_times": ["a search for a fragment's poses with the learned potential PET-MAD (68 atoms): 169 s on 16 vCPUs (Intel Xeon).", "a search for a step's saddles with the learned potential PET-MAD (68 atoms): 1,643 s on 16 vCPUs (Intel Xeon).", "rev-vdW-DF2 search for a saddle and its ends in our DFT code, with the learned potential PET-MAD choosing the steps (68 atoms): 319 s on 16 vCPUs (AMD EPYC).", "rev-vdW-DF2 relaxation of a slab in our DFT code (64 atoms): 18 s on 16 vCPUs (AMD EPYC).", "rev-vdW-DF2 single point on a slab in our DFT code, with a search for lower electronic states, 3 runs (64 to 68 atoms): 18 to 173 s each on 16 vCPUs (AMD EPYC).", "r²SCAN+rVV10 single point on a slab in our DFT code, with a search for lower electronic states, 2 runs (64 to 68 atoms): 67 to 85 s each on 16 vCPUs (AMD EPYC).", "optB88-vdW single point on a slab in our DFT code, with a search for lower electronic states, 2 runs (64 to 68 atoms): 24 to 49 s each on 16 vCPUs (AMD EPYC).", "RPBE single point on a slab in our DFT code, with a search for lower electronic states, 2 runs (64 to 68 atoms): 18 to 21 s each on 16 vCPUs (AMD EPYC).", "searches for saddles and their ends with a learned potential, and not DFT (68 atoms): 18 s on one shared H100.", "rev-vdW-DF2 force constants of an adsorbate by finite differences in our DFT code (68 atoms): 257 s on 16 vCPUs (AMD EPYC)."]}